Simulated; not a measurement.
{"formula": "Ni14CuZn", "space_group": "Amm2", "property": "Bader charges", "method": {"name": "r²SCAN, with Bader's analysis of the density", "program": "our DFT code", "known_error": "In our tests on over 100 crystals, our DFT code's and VASP's mean charges of an element differed by 0.01 e in the median, and by about 0.3 e at most, in perchlorates, where our DFT code's match a calculation with all the electrons."}, "notes": ["Sites are numbered by element in the order of the structure's list, and are given only where an element's atoms differ by 0.05 e or more.", "A Bader charge is not an oxidation state: in a salt it's usually smaller, and in an alloy it also counts how the atoms share the space.", "Our own script averages the atoms' charges, and gives any maximum of the density on a bond between two like atoms of a non-metal or metalloid to those atoms.", "Electrons between the atoms, as in an electride, count as an atom's unless the density has a maximum there.", "The remaining notes are on the crystal's structure and ground state.", "r²SCAN can give a metal moments that are too large, or that the real one lacks, and can choose the wrong order."], "structure": {"cell": {"a": 8.105, "b": 4.933, "c": 8.565}, "sites": [["Ni", "2a", 0, 0, 0], ["Ni", "2a", 0, 0, 0.5001], ["Ni", "4c", 0.2489, 0, 0.1652], ["Ni", "4c", 0.2495, 0, 0.6656], ["Ni", "4d", 0, 0.2502, 0.2491], ["Ni", "4e", 0.5, 0.249, 0.5823], ["Ni", "8f", 0.2467, 0.2497, 0.9166], ["Cu", "2b", 0.5, 0, 0.8331], ["Zn", "2b", 0.5, 0, 0.3327]], "relaxed_in": "r²SCAN", "starting_structure": "a calculated one from the Alexandria database"}, "values": {"mean_charges_e": {"Ni": -0.02, "Cu": 0.0, "Zn": 0.31}, "charges_of_unlike_sites_e": {"Ni1": 0.01, "Ni2": 0.01, "Ni3": -0.03, "Ni4": -0.01, "Ni5": -0.02, "Ni6": -0.08, "Ni7": -0.02}, "mean_basin_volumes_Å3": {"Ni": 10.7, "Cu": 10.6, "Zn": 10.3}}, "ground_state": {"method": "r²SCAN", "program": "our DFT code", "energy_above_hull_meV_per_atom": 33, "magnetic_order": "ferromagnetic"}, "run_times": {"this_property": ["Our DFT code, r²SCAN single point with Bader charges (16 atoms, 1,296 k-points, spin-polarised): 13 min on 16 vCPUs (Intel Xeon)."]}}